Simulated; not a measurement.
{"formula": "Ta2V3Ir", "space_group": "P6_3/mmc", "property": "optical response and colour of a metal", "method": {"name": "r²SCAN", "program": "dft", "known_error": "In our tests on 21 metals, its reflectance near 633 nm missed the measured one by 4 percentage points in the median, but by 19 to 28 in copper, TiN and AuAl₂, and in an earlier test by 38 in VN."}, "notes": ["The spectrum is that of independent particles, without local fields or spin–orbit coupling. The free electrons' damping isn't calculated, but taken as 0.1 eV. The transitions between bands are smeared by 0.1 eV, and their lifetimes, which would smooth peaks and dips, are left out.", "A reflectance is a flat surface's at normal incidence, and the colour is that of its mirror reflection in daylight. They and ε are means over polarisations. The film is free-standing and has that mean ε, and the sunlight is AM1.5G. The sphere is far smaller than the wavelength, and a value for a range is a mean over photon energy.", "The lowest plasmon is taken as the first energy at which ε₁ rises through zero with an ε₂ under 2, or under 5 if that zero is sharp. The strongest peak of energy loss can lie far higher. Over 8 eV ε₁ often grazes zero, so the plasmon can be many eV wide, and another zero could have counted. Its energy hasn't been tested against measurement."], "structure": {"cell": {"a": 4.989, "c": 8.375}, "sites": [["Ta", "4f", "1/3", "2/3", 0.0572], ["V", "6h", 0.828, 0.656, 0.25], ["Ir", "2a", 0, 0, 0]], "relaxed_in": "r²SCAN", "starting_structure": "a guess, made by putting other elements into another crystal's structure, and relaxing or resizing it with learned potentials"}, "values": {"unscreened_plasma_energy_of_free_electrons_eV": 3.16, "least_unscreened_plasma_energy_over_polarisations_eV": 2.58, "polarisation_of_plasmon_and_onset": "along c", "lowest_plasmon_eV": 19.87, "interband_onset_eV": null, "reflectance_percent": {"450 nm": 59, "550 nm": 61, "633 nm": 61, "650 nm": 60}, "permittivity_at_633_nm": {"ε1": 4.6, "ε2": 36}, "interband_ε2": {"0.5 eV": 73, "0.75 eV": 49, "1 eV": 45, "1.25 eV": 35, "1.5 eV": 35, "2 eV": 35, "3 eV": 18, "5 eV": 16}, "colour_CIELAB": {"L*": 82, "a*": -2, "b*": 2, "C*": 2}, "sunlight_absorbed_by_an_opaque_piece_percent": 39, "daylight_through_a_10_nm_film_percent": 13, "width_of_hyperbolic_range_eV": 0.0, "absorption_of_a_small_sphere_in_water_um2_per_um3": {"400 to 700 nm": 10, "700 to 1350 nm": 3.5}, "mean_interband_ε2_from_800_to_2500_nm": 46}, "ground_state": {"method": "r²SCAN", "program": "dft", "energy_above_hull_meV_per_atom": 0, "magnetic_order": "none"}, "notes_on_the_results": {"notes": ["The free electrons' plasma energy is 3.16 eV (2.6 across c and 4.1 along c). The plasmon is given for light polarised along c, where the crystal conducts best. That polarisation's ε₁ first rises through zero at 0.76 eV, but with an ε₂ of 38 that is too damped to count as a plasmon. The lowest zero that is sharp, or has little loss, is the plasmon at 19.87 eV.", "For light polarised along c, the ε₂ of the transitions between bands is already over 1 at 0.3 eV, the lowest energy that is looked at, so no onset is given. A clear window, in which it stays under 1 just above the plasmon, is looked for only where the plasmon lies under 5 eV.", "At 633 nm, depending on the polarisation, it reflects 63% across c and 57% along c, a contrast of 6 points.", "The absorption of a small sphere of it in water has no strong, clear peak between 0.5 and 5 eV, but rises to 33 μm² per μm³ by 5 eV. The sphere's plasmon needs ε₁ near −3.5 and a small ε₂.", "From 2.07 eV to 2.40 eV, ε₁ is negative for one polarisation and positive for another, and that is the widest of several such stretches. But to count as hyperbolic it has to be larger in size than ε₂ in both, and no such range is 0.05 eV wide. Within that stretch it comes nearest at 2.30 eV, where ε is −2.7 + 33i across c and 2.3 + 30i along c."]}, "run_times": {"this_property": ["r²SCAN single point with independent-particle optics (12 atoms, 486 k-points, 200 bands, k·p interpolation between the k-points): 1.9 min on 4 vCPUs (AMD EPYC)."]}}